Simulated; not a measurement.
{"formula": "YSc2Ag4Si4", "space_group": "Immm", "property": "relaxed structure and formation energy", "method": {"name": "r²SCAN", "program": "dft", "known_error": "On alloys and other crystals with few anions or none in our tests, it missed measured formation enthalpies by 0.05 eV per atom and volumes by 1.5% on average. Its competing phases and elements may have used any of our builds. Put on one zero, their energies agreed within 0.13 meV per atom in nine of ten, but about one magnetic run in fifty ended in another state."}, "notes": ["A learned potential took the relaxation's first steps, and DFT finished it. No distortion of lower symmetry was looked for, except any that an order of spins or orbitals brings, so the crystal may be unstable against one.", "The hull is built from a list of measured and predicted phases of these elements, in the same method. Most of those were relaxed by a learned potential and then loosely by DFT, which in a few left the potential's cell as it was.", "In our tests the cohesive energies of 22 transition metals missed by 0.4 eV per atom on average, and a compound carries its elements' errors in proportion.", "The states at the Fermi level are averaged over about 0.1 eV.", "A label such as Si1 counts that element's sites, in the structure's order.", "The formation energy is relative to hcp Y (ferromagnetic in r²SCAN, unlike the real metal; the moments lower that metal by about 40 meV per Y atom), hcp Sc (ferromagnetic in r²SCAN, unlike the real metal; the moments lower that metal by about 40 meV per Sc atom), fcc Ag and diamond Si.", "Our list of phases has no other structure of this formula, so none was compared."], "structure": {"cell": {"a": 4.098, "b": 7.019, "c": 13.762}, "sites": [["Y", "2a", 0, 0, 0], ["Sc", "4j", 0.5, 0, 0.3777], ["Ag", "8l", 0, 0.3006, 0.3301], ["Si", "4h", 0, 0.1707, 0.5], ["Si", "4i", 0, 0, 0.2214]], "relaxed_in": "r²SCAN", "before_relaxation": {"source": "a calculated one from the Open Quantum Materials Database", "space_group": "Immm", "cell": {"a": 4.095, "b": 7.011, "c": 13.793}, "sites": [["Y", "2a", 0, 0, 0], ["Sc", "4j", 0.5, 0, 0.3786], ["Ag", "8l", 0, 0.2999, 0.3306], ["Si", "4h", 0, 0.1712, 0.5], ["Si", "4i", 0, 0, 0.221]]}}, "values": {"formation_energy_eV_per_atom": -0.473, "energy_above_hull_meV_per_atom": 33, "cohesive_energy_eV_per_atom": 4.32, "band_gap_eV": 0.0, "states_at_fermi_level_per_eV_per_atom": 0.23, "unenhanced_sommerfeld_coefficient_mJ_per_K2_per_mol_of_atoms": 0.54, "density_g_per_cm3": 6.06, "volume_Å3_per_atom": 17.99, "magnetic_order": "none", "dimensions_of_bonding": 3, "is_polar": false, "nearest_neighbours_Å": {"Si–Si": 2.4, "Ag–Si": 2.51, "Sc–Si": 2.91, "Y–Si": 3.05}, "neighbours": {"Y": "6 Si (2 at 3.05 and 4 at 3.09 Å) and 8 Ag at 3.41 Å", "Sc": "6 Si (4 at 2.91 and 2 at 2.97 Å), 6 Ag (4 at 3.01 and 2 at 3.18 Å) and 1 Sc at 3.37 Å", "Ag": "4 Si (1 at 2.51, 2 at 2.58 and 1 at 2.59 Å), 3 Ag (1 at 2.80 and 2 at 3.09 Å), 3 Sc (2 at 3.01 and 1 at 3.18 Å) and 2 Y at 3.41 Å", "Si1": "1 Si at 2.40 Å, 2 Ag at 2.51 Å, 4 Sc at 2.91 Å and 2 Y at 3.09 Å", "Si2": "6 Ag (4 at 2.58 and 2 at 2.59 Å), 2 Sc at 2.97 Å and 1 Y at 3.05 Å"}, "shortest_distances_of_other_pairs_Å": {"Y–Sc": 3.89}, "lowest_mixture_of_other_formulas": [{"formula": "YAg2Si2", "space_group": "I4/mmm", "share_of_atoms": 0.455, "formation_energy_eV_per_atom": -0.419, "structure_is_by_analogy": true}, {"formula": "ScSi", "space_group": "Cmcm", "share_of_atoms": 0.364, "formation_energy_eV_per_atom": -0.87, "structure_is_from": "the Materials Project"}, {"formula": "Ag", "share_of_atoms": 0.182}], "energy_above_that_mixture_meV_per_atom": 33}, "notes_on_the_results": {"notes": ["No lower state came from starting with parallel or opposed spins."]}, "run_times": {"relaxation_and_ground_state": ["The learned potential PET-MAD, first guess at the structure, which DFT may not use (11 atoms): 10 s on 4 vCPUs (AMD EPYC).", "r²SCAN single point, 9 runs (11 atoms): from 9 s (160 k-points, light settings) to 25 s (160 k-points, spin-polarised, light settings) on 4 vCPUs (AMD EPYC), summing to 2.4 min.", "r²SCAN single point, 4 runs (22 atoms, spin-polarised, light settings): from 15 s (80 k-points) to 22 s (120 k-points) on 16 vCPUs (AMD EPYC), summing to 70 s.", "r²SCAN relaxation, 2 runs (11 atoms): 11 s (192 k-points, 5 steps) and 13 s (432 k-points, 4 steps) on 16 vCPUs (AMD EPYC).", "r²SCAN single point with band energies (11 atoms, 240 k-points, bands at 171 k-points): 16 s on 16 vCPUs (Intel Xeon).", "Together these used 40 vCPU-minutes."]}}